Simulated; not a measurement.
{"formula": "GdIn3", "space_group": "Pm-3m", "property": "surface energy and work function", "of": {"face": "(1 1 0)", "terminations": ["2 In, with GdIn at 1.64 Å beneath it as cut", "GdIn, with 2 In at 1.64 Å beneath it as cut"]}, "method": {"name": "r²SCAN on a slab", "program": "dft", "known_error": "In our r²SCAN tests on four faces of Fe and Ni, work functions were 0.25 to 1.0 eV too low, and Fe's mean surface energy matched measurement; other magnets' are untested."}, "notes": ["The slab was started in the crystal's magnetic order, and no other was tried at the face.", "The surface stress is rough: in our test on one face of a metal, it went from 0.8 to 1.9 N/m with the mesh and the thickness.", "The moments are sizes, for each element's outermost atoms, however deep those lie. Each is within a sphere whose radius is about 0.4 of its atom's shortest bond, so a change in that bond at the face changes the value by that alone.", "The cut breaks 19.8 Gd–In (3.28 Å) and 19.8 In–In (3.28 Å) bonds per nm², for the two new faces together.", "The slab's two sides differ, so its energy and stress are their means, and any pair of numbers is in the order of the terminations.", "The slab is bare and stoichiometric. A learned potential (PET-OMat, with Tb for Gd) chose its cut and starting positions, from which r²SCAN relaxed it, with its middle held. A reconstruction may have been missed, and no other thickness was tried.", "The remaining notes are on the crystal's structure and ground state.", "r²SCAN can choose the wrong magnetic order in a metal."], "structure": {"cell": {"a": 4.632}, "sites": [["Gd", "1a", 0, 0, 0], ["In", "3c", 0, 0.5, 0.5]], "relaxed_in": "r²SCAN", "starting_structure": "a calculated one from the Materials Project", "slab": {"atoms": 16, "thickness_A": 13.1, "surface_cell": {"a": 4.63, "b": 6.55, "gamma": 90.0}}}, "values": {"mean_surface_energy_J_per_m2": 0.93, "work_function_eV": [4.02, 3.34], "mean_tensile_surface_stress_averaged_over_directions_N_per_m": 0.9, "outer_atoms_move_out_from_slab_middle_A": [{"In": -0.08}, {"Gd": -0.12, "In": 0.09}], "moment_within_spheres_of_topmost_atoms_μB": [{"Gd": 7.22}, {"Gd": 7.24}], "their_moment_within_spheres_in_the_crystal_μB": [{"Gd": 7.22}, {"Gd": 7.22}]}, "ground_state": {"method": "r²SCAN", "program": "dft", "energy_above_hull_meV_per_atom": 0, "magnetic_order": "antiferromagnetic"}, "notes_on_the_results": {"notes": ["Another cut of this face gives 0.92 J/m²."]}, "run_times": {"this_property": ["The learned potential PET-OMat, first guess at the structure, which DFT may not use (8 atoms): 10 s on 4 vCPUs (AMD EPYC).", "The learned potential PET-OMat, screening and relaxations of candidate slabs, 3 runs (at most 96 atoms): from 23 s (1 face) to 65 s (9 faces) on 16 vCPUs (AMD EPYC), summing to 1.9 min.", "r²SCAN relaxation in a fixed cell, 4 runs (spin-polarised, cell with vacuum): from 50 s (24 atoms, 36 k-points, 4 steps) to 1.9 min (32 atoms, 24 k-points, 6 steps) on 16 vCPUs (AMD EPYC), summing to 4.6 min.", "r²SCAN single point, 8 runs (spin-polarised): from 12 s (8 atoms, 1,134 k-points) to 2.5 min (32 atoms, 54 k-points, cell with vacuum) on 16 vCPUs (AMD EPYC), summing to 6.2 min.", "Together these used 3.4 vCPU-hours.", "These runs were for 4 cuts of its faces together."]}}